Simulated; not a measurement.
{"formula": "Al2WO6", "space_group": "P4_2/mnm", "property": "elastic stiffness", "method": {"name": "r²SCAN, from the stresses under strains of about 1% with the atoms relaxed, at 0 K", "program": "dft", "known_error": "In our tests of r²SCAN on semiconductors and insulators without moments, the bulk modulus was typically 6% from the measured one (167 crystals), and the shear modulus 4%, mostly too high (57)."}, "notes": ["The constants are the independent ones, in Voigt's notation, with x along a and y in the plane of a and b.", "The first three moduli are a polycrystal's, as Hill's means of Reuss's and Voigt's bounds, and they give the sound speeds and the Debye temperature. The hydrostatic bulk modulus is a single crystal's, in the limit of zero pressure. The minimum conductivity is Cahill's estimate of what vibrations alone would carry in the same solid fully disordered, at high temperature, and isn't the crystal's.", "An elastically stable crystal can still have unstable vibrations.", "The values leave out spin–orbit coupling.", "The remaining notes are on the crystal's structure and ground state.", "The gap in r²SCAN is typically 20 to 30% too narrow, by our tests."], "structure": {"cell": {"a": 4.486, "c": 8.604}, "sites": [["Al", "4e", 0, 0, 0.3359], ["W", "2a", 0, 0, 0], ["O", "4f", 0.3048, 0.3048, 0], ["O", "8j", 0.3017, 0.3017, 0.3338]], "relaxed_in": "r²SCAN", "starting_structure": "a calculated one from the Alexandria database"}, "values": {"bulk_modulus_GPa": 241, "shear_modulus_GPa": 144, "young_modulus_GPa": 361, "poisson_ratio": 0.25, "elastically_stable": true, "elastic_constants_GPa": {"C11": 341, "C12": 203, "C13": 142, "C33": 530, "C44": 151, "C66": 239}, "density_g_per_cm3": 6.4, "hydrostatic_bulk_modulus_GPa": 239, "bulk_modulus_bounds_GPa": [239, 243], "shear_modulus_bounds_GPa": [132, 156], "universal_anisotropy_index": 0.94, "bulk_over_shear_modulus": 1.67, "young_moduli_along_x_y_z_GPa": [213, 213, 456], "linear_compressibilities_along_x_y_z_per_TPa": [1.56, 1.56, 1.05], "longitudinal_sound_speed_km_per_s": 8.23, "transverse_sound_speed_km_per_s": 4.75, "mean_sound_speed_km_per_s": 5.27, "debye_temperature_K": 738, "minimum_lattice_thermal_conductivity_W_per_m_K": 2.2}, "ground_state": {"method": "r²SCAN", "program": "dft", "energy_above_hull_meV_per_atom": 13, "magnetic_order": "none"}, "run_times": {"this_property": ["r²SCAN relaxation in a fixed cell for the elastic constants, 4 runs (18 atoms, 100 k-points): from 9 s to 13 s (both of those: 4 steps) on 16 vCPUs (AMD EPYC), summing to 46 s.", "r²SCAN relaxation in a fixed cell for the elastic constants (18 atoms, 100 k-points, 1 step): 12 s on 4 vCPUs (AMD EPYC).", "Together these used 13 vCPU-minutes."]}}